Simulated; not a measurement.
{"formula": "Sr2HfO4", "space_group": "I4/mmm", "property": "point defect", "of": {"defect": "Li on Sr's site"}, "method": {"name": "HSE06 supercell at one k-point, with the atoms held where r²SCAN left them after a search in PBEsol, and corrected for its size", "program": "VASP 6.6.1, with our DFT code for the band gap and the permittivities, and pydefect 0.10.1 for the correction", "known_error": "Only two deep acceptors' levels were checked, which were 0.06 and 0.13 eV deeper than measured; it binds localised holes less deeply than our study in r²SCAN, by up to 2 eV in the widest gaps."}, "notes": ["Charges from +1 to −1 were calculated, in a supercell of 63 atoms whose images lie 10.8 Å apart. There, at one mean-value k-point, away from Γ, VASP relaxed ten defect structures with PBEsol, and then, with r²SCAN, the best at each charge that the defect held. A relaxation stops, often at its first step in the second functional, once it is predicted to gain under 4 meV more in the first or 8 meV in the second, and that gain is counted. One that runs out of steps may have up to 50 meV left. The size correction (after Kumagai and Oba) uses a static permittivity of 16 to 92 by axis.", "VASP then ran HSE06 on four of the defect's structures and on the perfect cell, with the atoms held. Those are the states that were stable in r²SCAN or might become so, and the hybrid hasn't tested any other charge. The valence-band top is the perfect cell's highest level, moved by r²SCAN's step from its k-point to the true top, and the gap of 5.3 eV is HSE06's by our DFT code. These values leave out spin–orbit coupling, which hardly changes the ground state's gap.", "This Li has no valence electron left to give once the defect's charge is −1, so at +1 the further holes are on the host's atoms. Only the nearest neighbours are listed, so longer bonds may be left out.", "The remaining notes are on the crystal's structure and ground state.", "The gap in r²SCAN is typically 20 to 30% too narrow, by our tests."], "caution": "Some of these results are doubtful; see the notes after them.", "values": {"host_band_gap_eV": 5.27, "stable_charges": [1, -1], "transition_levels": [{"charges": "+1/-1", "above_valence_band_eV": 0.99, "below_conduction_band_eV": 4.28}]}, "structure": {"cell": {"a": 4.09, "c": 12.745}, "sites": [["Sr", "4e", 0, 0, 0.3526], ["Hf", "2a", 0, 0, 0], ["O", "4c", 0, 0.5, 0], ["O", "4e", 0, 0, 0.1643]], "relaxed_in": "r²SCAN", "starting_structure": "a calculated one from the Materials Project"}, "ground_state": {"method": "r²SCAN", "program": "our DFT code", "energy_above_hull_meV_per_atom": 25, "magnetic_order": "none"}, "notes_on_the_results": {"notes": ["The perfect crystal gains by a distortion that a defect or a carrier set off in another calculation, so it is probably unstable at 0 K, and these numbers are for the undistorted form.", "As the Fermi level rises through the gap, the defect's charge goes from +1 to −1. (+1/−1) lies 0.99 eV above the valence-band top and 4.28 eV below the conduction-band bottom. It takes more than one electron at once (negative U), and there the charge 0 lies 0.16 eV higher.", "Counting from the valence-band top, the study from r²SCAN's energies, in the same gap, has (+1/0) unsettled at 0.54 eV; (0/−1) at 1.15 eV. That study's energy at a charge of 0 isn't plain r²SCAN's, whose self-interaction tends to spread a carrier. The trapped hole's energy is taken from its orbital, as calculated in the same structure without that carrier.", "At a charge of −1, it has 4 O at 2.00 to 2.48 Å, where Sr had 9 O at 2.40 to 2.90 Å (of which 5 O are now 3.34 to 4.09 Å away), and lies 1.2 Å off the site. At a charge of +1, it has 4 O at 2.08 to 2.14 Å, where Sr had 9 O at 2.40 to 2.90 Å (of which 5 O are now 3.47 to 3.88 Å away), and lies 0.9 Å off the site, and one O atom has moved 1.3 Å off its site, and two O have formed a bond of 1.53 Å.", "At a charge of +1, HSE06 leaves a force of 1.0 eV/Å, net of any in the perfect cell, on an atom, so that state might gain up to some tenths of an eV by relaxing. With self-interaction taken out, the study in r²SCAN traps a hole 1.15 eV from the valence-band top, at a charge of 0. Methods can differ by half an eV or more on such a carrier, even on one structure.", "HSE06 often makes so wide a gap too narrow, by a few tenths of an eV or, in the widest, by over 2 eV, so levels may lie further from one edge or both than is given, and one just inside the true gap may be missed.", "The remaining notes are on the crystal's structure and ground state.", "Another structure of this formula, one from the Materials Project in space group P4_2/ncm, lies 13 meV per atom below the crystal."]}, "run_times": {"this_property": ["Our DFT code, r²SCAN single point (7 atoms, 100 k-points): 8 s on 4 vCPUs (AMD EPYC).", "Our DFT code, HSE06 single point with band energies (7 atoms, 75 k-points, bands at 3 k-points): 24 s on 16 vCPUs (AMD EPYC).", "Our DFT code, r²SCAN single point with band energies (7 atoms, 243 k-points, bands at 4 k-points): 8 s on 4 vCPUs (AMD EPYC).", "Our DFT code, r²SCAN DFPT Γ-point phonons, permittivity and Born charges with their ground state (7 atoms, 100 k-points, further k-points of its own for the field's response): 38 s on 4 vCPUs (AMD EPYC).", "pydefect, finite-size charge corrections, 26 runs: 2 to 4 s each on 4 vCPUs, summing to 70 s.", "Its runs, timed or not, include those on the perfect crystal, and the semilocal search for the defect's structures."]}}